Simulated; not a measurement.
{"formula": "LiMnInCl4", "space_group": "P2_1/m", "property": "magnetic ground state among collinear orders", "method": {"name": "r²SCAN+U+rVV10 (U = 1.7 eV on Mn)", "program": "dft", "known_error": "On oxides and halides with a U in our tests, it told rightly whether a magnet has a net moment or is an antiferromagnet in 158 of 184, missed measured ordered moments by 0.3 μB on average, and gave an order to 10 of 11 that really have none. Its competing phases and elements may have used any of our builds. Put on one zero, their energies agreed within 0.13 meV per atom in nine of ten, but about one magnetic run in fifty ended in another state."}, "notes": ["The moments are spins alone, and a site's is that within a sphere whose radius is about 0.4 of its atom's shortest bond.", "In our tests on five chlorides and bromides, the gap in r²SCAN with a U was up to 1.5 eV too narrow."], "caution": "Some of these results are doubtful; see the notes after them.", "structure": {"cell": {"a": 6.309, "b": 6.703, "c": 7.98, "beta": 97.82}, "sites": [["Li", "2e", 0.1435, 0.25, 0.3099], ["Mn", "2e", 0.6705, 0.25, 0.4467], ["In", "2e", 0.3125, 0.25, 0.9044], ["Cl", "2e", 0.0509, 0.25, 0.5795], ["Cl", "2e", 0.8107, 0.25, 0.1598], ["Cl", "4f", 0.3987, -0.0053, 0.3036]], "relaxed_in": "r²SCAN+U+rVV10 (U = 1.7 eV on Mn)", "starting_structure": "a calculated one from the Alexandria database"}, "values": {"magnetic_order": "antiferromagnetic", "kind_of_order_is_decided_in_this_method": true, "net_moment_μB_per_formula_unit": 0.0, "site_moments_μB": {"Mn": [4.47, -4.47]}, "list_of_orders": [{"order": "the ground state's order (spins opposed in all of the Mn–Mn pairs at 4.13 Å, all at 5.32 Å, none at 6.31 Å and all at 7.91 Å)", "energy_meV_per_magnetic_atom": -2.5}, {"order": "spins opposed in all of the Mn–Mn pairs at 4.13 Å, all at 5.32 Å, none at 6.31 Å and none at 7.91 Å", "energy_meV_per_magnetic_atom": -2.2}, {"order": "spins opposed in half of the Mn–Mn pairs at 4.13 Å, half at 5.32 Å, all at 6.31 Å and half at 7.91 Å", "energy_meV_per_magnetic_atom": -1.9}, {"order": "spins opposed in half of the Mn–Mn pairs at 4.13 Å, half at 5.32 Å, none at 6.31 Å and half at 7.91 Å", "energy_meV_per_magnetic_atom": -1.8}, {"order": "parallel spins", "energy_meV_per_magnetic_atom": 0}]}, "ground_state": {"method": "r²SCAN+U+rVV10", "program": "dft", "energy_above_hull_meV_per_atom": 81}, "notes_on_the_results": {"notes": ["By their coarse meshes of k-points, the list's energies can be several meV off.", "The crystal's relaxation moved far from the starting structure.", "Spins are opposed in all of the Mn–Mn pairs at 4.13 Å and in all at 5.32 Å. The spins form alternating (010) layers, 3.4 Å apart.", "This is the lowest state found from 15 collinear starts. The list's distances and energies, per Mn, are from rougher runs with fewer k-points, on the structure relaxed from parallel spins. With the two compared states relaxed and with the full k-points, this state lies 2.6 meV per Mn below parallel spins. The list leaves out further states, from −1.6 up."]}}